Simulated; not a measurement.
{"formula": "RbMg4Sb2As", "space_group": "P4/mmm", "property": "refractive index and optical absorption", "method": {"name": "r²SCAN+rVV10 by independent particles, moved to HSE06's gap, without excitons, local fields, phonons or spin–orbit coupling", "program": "dft", "known_error": "In our tests on 54 crystals with direct gaps over 1.2 eV, it missed the refractive index measured below the gap by 3% on average, while Abbe numbers were about a quarter too high, and absorption near the edge was often only half the measured."}, "notes": ["If p, d or f levels of Sb form a band edge, spin–orbit coupling mixes them, which can shrink the spread between polarisations.", "The onsets share the error of HSE06's gap. In our tests on 150 semiconductors to which it gave 1 to 4 eV, HSE06 missed the measured gap by 0.3 eV on average, and was up to about 1 eV too narrow in ionic ones.", "The remaining notes are on the crystal's structure and ground state.", "Without spin–orbit coupling, a narrow gap in r²SCAN+rVV10 of a compound of Sb, Te, Hg or Tl can be too wide as well as too narrow."], "caution": "Some of these results are doubtful; see the notes after them.", "values": {"refractive_index_at_long_wavelengths": 2.84, "electronic_permittivity": 8.04, "refractive_index_at_589_nm": 3.24, "refractive_index_at_589_nm_by_polarisation": {"across c": 3.26, "along c": 3.21}, "birefringence_at_long_wavelengths": 0.058, "birefringence_at_589_nm": 0.053, "abbe_number": null, "onset_of_direct_absorption_at_1_per_μm_eV": 1.47, "onset_above_band_gap_eV": 0.12, "onset_of_direct_absorption_at_10_per_μm_eV": 2.76, "direct_absorption_at_589_nm_per_μm": 1.7, "efficiency_of_an_ideal_solar_cell_0.5_μm_thick_by_direct_absorption_percent": 25.8}, "structure": {"cell": {"a": 4.601, "c": 10.868}, "sites": [["Rb", "1a", 0, 0, 0], ["Mg", "4i", 0, 0.5, 0.3466], ["Sb", "2h", 0.5, 0.5, 0.2021], ["As", "1b", 0, 0, 0.5]], "relaxed_in": "r²SCAN+rVV10", "starting_structure": "a calculated one from the Open Quantum Materials Database"}, "ground_state": {"method": "r²SCAN+rVV10", "program": "dft", "energy_above_hull_meV_per_atom": 31, "magnetic_order": "none"}, "notes_on_the_results": {"notes": ["Every transition is moved up by 0.19 eV, which makes the least direct gap 1.44 eV, as in HSE06. The band gap in HSE06 is 1.35 eV, and without phonons nothing is absorbed between the two.", "The transition across r²SCAN+rVV10's least direct gap, at Γ, is allowed: its Kane energy 2|p|²/m is 1.65 eV, as a mean over polarisations (0.00 across c and 4.9 along c).", "Some polarisation reaches 1 per μm at 1.44 eV, and at 2.21 eV all of them do, a spread of 0.78 eV. By axis, it is first reached at 2.21 eV across c and 1.44 eV along c.", "Up to 8 eV, the mean ε₂, smoothed by 0.1 eV, has a peak of 21 at 4.1 eV.", "Light of 589 nm lies above the direct gap, so the index there is the real part of a complex one, which we haven't tested and which can change fast with the wavelength. The mean index rises by 0.4108 from 656 to 486 nm, for an Abbe number of 5.5, which doesn't count, since the crystal absorbs at or near those wavelengths.", "Sunlight (AM1.5G) offers 34.8 mA/cm² above the band gap of 1.35 eV, of which a film 500 nm thick on a mirror, with no reflection at its front, absorbs 26.8 by direct transitions. With only the radiative loss of a perfect absorber with that gap, a film's efficiency would be 25.8%.", "Spin–orbit coupling, which is left out, narrows the least direct gap by 0.17 eV, and may move the onsets by as much. The absorption at 589 nm could then be much stronger."]}, "run_times": {"this_property": ["HSE06 single point with band energies (8 atoms, 64 k-points, bands at 3 k-points): 13 s on 16 vCPUs (Intel Xeon).", "r²SCAN+rVV10 single point with independent-particle optics (8 atoms, 72 k-points, 89 bands, k·p interpolation between the k-points): 56 s on 4 vCPUs (Intel Xeon).", "r²SCAN+rVV10 single point with independent-particle optics (8 atoms, 72 k-points, 1 k-point for the optics, 14 empty bands): 27 s on 4 vCPUs (Intel Xeon).", "Together these used 9.0 vCPU-minutes."]}}